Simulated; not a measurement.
{"formula": "InGaVF6", "space_group": "P312", "property": "surface energy and band edges", "of": {"face": "(1 0 -1 2)", "terminations": ["half a plane of InF2, with F at 0.64 Å beneath it as cut", "half a plane of InF2, with F at 0.67 Å and VF at 0.79 Å beneath it as cut"]}, "method": {"name": "r²SCAN+U (U = 1 eV on V) on a slab", "program": "dft"}, "notes": ["The cut leaves half of one plane on each side, and a face that ends in a whole plane can have very different values.", "The cut breaks 8.5 In–F (2.75 Å), 1.7 Ga–F (1.90 Å) and 1.7 V–F (2.09 Å) bonds per nm², for the two new faces together.", "The slab's two sides differ, so its energy and stress are their means, and any pair of numbers is in the order of the terminations.", "With a U, the d or f electrons at a face may have several states, and no other was sought.", "The slab is bare and stoichiometric. A learned potential (PET-OMat) chose its cut.", "The remaining notes are on the crystal's structure and ground state.", "In our tests on five chlorides and bromides, the gap in r²SCAN with a U was up to 1.5 eV too narrow. We have tested no fluoride, whose gap may be several eV too narrow.", "r²SCAN+U can choose the wrong magnetic order, or give one to a crystal that really has none."], "caution": "Some of these results are doubtful; see the notes after them.", "structure": {"cell": {"a": 5.356, "c": 5.915}, "sites": [["In", "1a", 0, 0, 0], ["Ga", "1d", "1/3", "2/3", 0.5], ["V", "1f", "2/3", "1/3", 0.5], ["F", "6l", 0.0262, 0.384, 0.3212]], "relaxed_in": "r²SCAN+U (U = 1 eV on V)", "starting_structure": "a calculated one from the Alexandria database", "slab": {"atoms": 144, "thickness_A": 20.0, "surface_cell": {"a": 10.71, "b": 11.0, "gamma": 90.0}}}, "values": {"mean_surface_energy_J_per_m2": null, "ionisation_energy_eV": null, "electron_affinity_eV": null}, "ground_state": {"method": "r²SCAN+U", "program": "dft", "energy_above_hull_meV_per_atom": 40, "magnetic_order": "antiferromagnetic", "kind_of_order_is_decided_in_this_method": false}, "notes_on_the_results": {"notes": ["As cut, the slab has an electric field inside, from a polar cut or from charge that passes between its sides, and it wasn't relaxed. Another termination of this face needn't have one. Such a field tilts a slab's levels, and makes its energy depend on its thickness. So its figures are unreliable, and none is given as a value.", "The remaining notes are on the crystal's structure and ground state.", "The magnetic order is undecided, since the lowest states are too close to rank with confidence.", "The gap depends on the order: in r²SCAN+U and on the same k-points, another state, with a net moment of 3.0 μB per formula unit, has a gap that is 0.07 eV narrower."], "on_the_method": {"known_error": "None applies, since it gives no value."}}, "run_times": {"this_property": ["The learned potential PET-OMat, first guess at the structure, which DFT may not use (18 atoms): 7 s on 4 vCPUs (Intel Xeon).", "The learned potential PET-OMat, screening and relaxations of candidate slabs, 7 runs: from 9 s (at most 96 atoms) to 4.2 min (at most 200 atoms, 1 face) on 16 vCPUs, summing to 18 min.", "r²SCAN+U relaxation in a fixed cell, 8 runs (spin-polarised, cell with vacuum): from 40 s (36 atoms, 6 k-points, 5 steps) to 17 min (216 atoms, 2 k-points, 14 steps) on 16 vCPUs (AMD EPYC), summing to 40 min.", "r²SCAN+U single point, 25 runs (spin-polarised): from 11 s (18 atoms, 54 k-points) to 29 min (216 atoms, 3 k-points, cell with vacuum) on 16 vCPUs (AMD EPYC), summing to 1.7 h.", "r²SCAN+U single point, 2 runs (18 atoms, spin-polarised): 34 s (48 k-points) and 36 s (40 k-points) on 4 vCPUs (AMD EPYC).", "r²SCAN+U single point, 3 runs (spin-polarised, cell with vacuum): from 27 min (144 atoms, 30 k-points) to 93 min (216 atoms, 18 k-points) on 32 vCPUs, summing to 2.8 h.", "r²SCAN+U single point with band energies, 4 runs (spin-polarised, cell with vacuum): from 88 s (54 atoms, 12 k-points, bands at 18 k-points) to 15 min (216 atoms, 3 k-points, bands at 9 k-points) on 16 vCPUs (AMD EPYC), summing to 29 min.", "r²SCAN+U single point with band energies (18 atoms, 30 k-points, bands at 1 k-point, spin-polarised): 23 s on 4 vCPUs (AMD EPYC).", "HSE06 single point with band energies (18 atoms, 30 k-points, bands at 3 k-points, spin-polarised): 75 s on 16 vCPUs (AMD EPYC).", "HSE06 single point, 3 runs (spin-polarised, cell with vacuum): from 1.9 min (36 atoms, 6 k-points) to 12 min (72 atoms, 4 k-points) on 16 vCPUs (AMD EPYC), summing to 21 min.", "Together these used 147 vCPU-hours.", "These runs were for 9 cuts of its faces together."]}}